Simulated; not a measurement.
{"formula": "Ta2VMn", "space_group": "P4/mmm", "property": "magnetic ground state among collinear orders", "method": {"name": "r²SCAN", "program": "dft", "known_error": "On metals of V to Ni other than oxides and halides in our tests, it told rightly whether a magnet has a net moment or is an antiferromagnet in 82 of 96, made strong magnets' net moments 14% too large on average, and gave moments to 13 of 22 that have no magnetic order. Its competing phases and elements may have used any of our builds. Put on one zero, their energies agreed within 0.13 meV per atom in nine of ten, but about one magnetic run in fifty ended in another state."}, "notes": ["The moments are spins alone, and a site's is that within a sphere whose radius is about 0.4 of its atom's shortest bond.", "The values with spin–orbit coupling rest on a further run, with no atom moved and the spins started along c. All the others leave it out.", "Plain r²SCAN's moments in the antiferromagnetic metals that we tested were about right where the measured ones are large, but 1 to 2 μB too high where those are about 2 μB or less. Plain r²SCAN also gives moments, small or large, to many metals that have no magnetic order."], "caution": "Some of these results are doubtful; see the notes after them.", "structure": {"cell": {"a": 4.378, "c": 3.113}, "sites": [["Ta", "2e", 0, 0.5, 0.5], ["V", "1a", 0, 0, 0], ["Mn", "1c", 0.5, 0.5, 0]], "relaxed_in": "r²SCAN", "starting_structure": "a calculated one from the Alexandria database"}, "values": {"magnetic_order": "antiferromagnetic", "kind_of_order_is_decided_in_this_method": true, "net_moment_μB_per_formula_unit": 0.0, "site_moments_μB": {"V": [0.83, -0.83], "Mn": [0.4, -0.4]}, "with_spin_orbit": {"sizes_of_spin_moments_μB": {"V": 0.85, "Mn": 0.4}}, "without_it_on_the_same_k_points": {"sizes_of_spin_moments_μB": {"V": 0.83, "Mn": 0.41}}, "list_of_orders": [{"order": "the ground state's order (spins opposed in all of the V–V pairs at 3.08 Å)", "energy_meV_per_magnetic_atom": -31}, {"order": "spins opposed in half of the V–V pairs at 3.08 Å (0.2 μB on Mn)", "energy_meV_per_magnetic_atom": -22}, {"order": "parallel spins (0.4 μB on V and 0.1 μB on Mn)", "energy_meV_per_magnetic_atom": -4.8}, {"order": "parallel spins (0.4 μB on V and no moment on Mn)", "energy_meV_per_magnetic_atom": -4.2}, {"order": "no moments", "energy_meV_per_magnetic_atom": 0}]}, "ground_state": {"method": "r²SCAN", "program": "dft", "energy_above_hull_meV_per_atom": 106}, "notes_on_the_results": {"notes": ["By their coarse meshes of k-points, the list's energies can be several meV off.", "Spins are opposed in all of the V–V pairs at 3.11 Å and in none at 4.38 Å. The spins form alternating (001) layers, 3.1 Å apart.", "This is the lowest state found from 14 collinear starts. The list's distances and energies, per V, are from rougher runs with fewer k-points, on the structure relaxed from parallel spins. With the two compared states relaxed and with the full k-points, this state lies 24 meV per V below parallel spins."]}}